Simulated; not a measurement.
{"formula": "RbLiUCl5", "space_group": "C2/c", "property": "Bader charges", "method": {"name": "r²SCAN+U (U = 1 eV on uranium), with Bader's analysis of the density", "program": "our DFT code", "known_error": "In our tests on over 100 crystals, our DFT code's and VASP's mean charges of an element differed by 0.01 e in the median, and by about 0.3 e at most, in perchlorates, where our DFT code's match a calculation with all the electrons."}, "notes": ["Sites are numbered by element in the order of the structure's list, and are given only where an element's atoms differ by 0.05 e or more.", "A Bader charge is not an oxidation state: in a salt it's usually smaller, and in an alloy it also counts how the atoms share the space.", "Our own script averages the atoms' charges, and gives any maximum of the density on a bond between two like atoms of a non-metal or metalloid to those atoms.", "The values leave out spin–orbit coupling.", "The remaining notes are on the crystal's structure and ground state.", "The ground state's moments on uranium are the spins alone, without the orbital moments that spin–orbit coupling brings. The real moments on uranium, and their order, may be quite different, or they may vanish.", "In our tests on UO₂, CeO₂ and CeF₃, the gap in r²SCAN+U was about 1 to 3 eV too narrow (against the measured gaps in Chen and Kaltsoyannis, J. Phys. Chem. C 126, 11426, 2022; Lukens et al., Chemical Science, 2023; and Itoh et al., Journal of Luminescence, 2009).", "With spin–orbit coupling a gap in r²SCAN+U is usually too narrow, so it needn't be nearer the real one than the gap without.", "r²SCAN+U can choose the wrong magnetic order, or give one to a crystal that really has none."], "caution": "The crystal's structure or ground state is in some doubt; see the notes after the results.", "values": {"mean_charges_e": {"Rb": 0.89, "Li": 0.91, "U": 2.15, "Cl": -0.79}, "charges_of_unlike_sites_e": {"Cl1": -0.75, "Cl2": -0.8, "Cl3": -0.8}, "mean_basin_volumes_Å3": {"Rb": 29.8, "Li": 3.8, "U": 21.8, "Cl": 37.9}}, "structure": {"cell": {"a": 9, "b": 12.27, "c": 10.2, "beta": 112.59}, "sites": [["Rb", "4e", 0, 0.3529, 0.25], ["Li", "4e", 0, 0.6891, 0.25], ["U", "4a", 0, 0, 0], ["Cl", "4e", 0, 0.089, 0.25], ["Cl", "8f", 0.1128, 0.2017, 0.6183], ["Cl", "8f", 0.1862, 0.4298, 0.9262]], "relaxed_in": "r²SCAN+U (U = 1 eV on uranium)", "starting_structure": "a calculated one from the Alexandria database"}, "ground_state": {"method": "r²SCAN+U", "program": "our DFT code", "energy_above_hull_meV_per_atom": 51, "magnetic_order": "ferromagnetic", "kind_of_order_is_decided_in_this_method": false}, "notes_on_the_results": {"notes": ["The basins leave out 6% of the cell, where the density is under 0.001 electrons per bohr³.", "The remaining notes are on the crystal's structure and ground state.", "The magnetic order is undecided, since the lowest states are too close to rank with confidence."]}, "run_times": {"this_property": ["Our DFT code, r²SCAN+U single point with Bader charges (16 atoms, 96 k-points, spin-polarised): 74 s on 16 vCPUs (Intel Xeon)."]}}